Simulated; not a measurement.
{"material": "amorphous Si₈₁B₁₉ oxynitride with 7% N", "family": "silicate glasses and oxynitrides", "design": {"base": "Si", "second": "B", "second_percent": 19, "third": null, "third_percent": 0, "fourth": null, "fourth_percent": 0, "nitrogen": 7}, "nominal_atomic_percent": {"B": 6.69, "N": 4.54, "O": 60.26, "Si": 28.52}, "method": "One cell of this glass, which learned potentials quenched from the melt and DFT then relaxed. One cell's values scatter about the glass's. Springs kept the hot anions from pairing. So fast a quench leaves more disorder than a real glass has, and the composition may really crystallise or unmix. VASP then calculated the cells in r²SCAN+rVV10 at one k-point, without spin. A cell counts as relaxed if no force is over 0.15 eV/Å. A learned potential proposes how the ions follow a strain or a field, and directions in which it slides are pinned. That can leave one cell's modulus a fifth too high. The moduli are Voigt's averages, an upper bound. Neighbours are counted within 1.32 times the cation's usual distance to its three nearest anions, and their means are over the cations. The mean bond length averages each kind of bond's median. The formation energy is from the elements' crystals and molecules, whose runs had their own cutoff and k-meshes, with no correction. The electrons' responses are plain r²SCAN's. The spectrum is of independent electrons on a finer mesh, with the empty bands raised by HSE06's shift. Tauc's line is fitted where α is 30,000 to 200,000 per cm, and no gap is given where it ends well below the cells' lowest transitions. The index is at 633 nm, from ε∞ in a finite field, with that spectrum's dispersion.", "check_against_measurements": {"summary": "Against measurements on dense films and bulk glasses of oxides and oxynitrides, this method's mean error, and its root-mean-square error in a change, were: density 1% low and 5% (45 cases); Young's modulus 18% low and 21% (29 cases); index 1% high and 3% (34 cases); dielectric constant κ 3% low and 37% (76 cases); Tauc gap 13% low and 23% (31 cases, and 1 with no value). Over amorphous materials of all sorts, they were 1% high and 2% for 50 bond lengths, and 1% high and 13% for 53 coordination numbers. No formation energy or thermal conductivity was compared.", "properties": {"density": {"bar": "met", "least_change_taken_as_resolved": "12%"}, "Young's modulus": {"bar": "missed, with an error in a change of 21% (23% among films), against a bar of 11% and 64% for predicting no change", "least_change_taken_as_resolved": "26%"}, "refractive index": {"bar": "missed, with an error in a change of 4.1% among films, against a bar of 3.5% and 19% for predicting no change", "least_change_taken_as_resolved": "7%"}, "dielectric constant κ": {"bar": "missed, with an error in a change of 37% (45% among films), against a bar of 15% and 90% for predicting no change", "least_change_taken_as_resolved": "57%"}, "Tauc gap": {"bar": "missed, with an error in a change of 23%, against a bar of 9% and 39% for predicting no change", "least_change_taken_as_resolved": "26%"}, "mean bond length": {"bar": "missed, with an error in a change of 2.7% among films, against a bar of 2% and 22% for predicting no change", "least_change_taken_as_resolved": "4%"}, "mean coordination number": {"bar": "missed, with an error in a change of 13% (15% among films), against a bar of 10% and 69% for predicting no change", "least_change_taken_as_resolved": "17%"}}}, "caution": "Some of these results are doubtful; see the notes after them.", "atoms_in_the_cell": {"B": 7, "N": 5, "O": 61, "Si": 29}, "density_g_per_cm3": 2.156, "youngs_modulus_gpa": 57.076, "mean_coordination": 3.806, "mean_bond_length_angstrom": 1.596, "formation_energy_ev_per_atom": -2.687, "static_dielectric_constant": 3.842, "refractive_index": 1.486, "tauc_gap_ev": 7.184, "bulk_modulus_gpa": 38.757, "shear_modulus_gpa": 22.747, "electronic_dielectric_constant": 2.182, "hse06_gap_between_levels_at_gamma_ev": 5.387, "failures": [], "structure_from_the_learned_potential": {"cubic_cell_side_angstrom": 11.453, "positions_angstrom": {"B": [[9.668, 7.877, 0.775], [6.973, 4.061, 1.696], [8.317, 6.382, 8.954], [10.368, 9.69, 5.599], [4.131, 6.465, 0.486], [2.701, 10.849, 6.095], [4.296, 7.362, 2.714]], "N": [[7.035, 7.043, 8.961], [4.138, 3.784, 7.374], [6.463, 0.497, 7.818], [1.102, 3.302, 8.023], [2.685, 3.341, 5.468]], "O": [[2.187, 1.194, 0.918], [3.382, 8.3, 2.344], [0.662, 10.197, 7.958], [2.601, 0.081, 9.881], [10.811, 5.594, 7.459], [10.43, 3.855, 9.447], [1.469, 1.857, 3.418], [8.592, 7.549, 1.572], [9.849, 6.426, 3.429], [4.764, 7.363, 8.233], [4.824, 7.37, 3.961], [4.559, 10.636, 2.182], [0.86, 7.749, 7.306], [10.005, 8.406, 5.239], [7.386, 1.444, 10.293], [1.98, 3.742, 1.71], [5.081, 1.246, 0.538], [2.268, 9.669, 5.505], [0.228, 8.281, 9.802], [1.612, 3.673, 10.63], [0.345, 11.069, 11.244], [5.287, 2.501, 4.966], [7.218, 6.395, 3.752], [8.015, 4.961, 1.792], [10.014, 10.357, 9.386], [5.093, 5.039, 5.069], [9.827, 10.268, 6.719], [6.551, 9.294, 7.464], [3.259, 10.908, 7.331], [5.239, 5.037, 9.532], [6.404, 7.054, 6.113], [9.449, 6.894, 9.524], [6.75, 3.2, 8.114], [4.632, 6.416, 1.778], [6.6, 3.545, 0.464], [2.043, 5.521, 7.023], [0.6, 8.245, 3.653], [3.925, 2.303, 2.741], [6.907, 10.993, 0.86], [1.966, 10.385, 3.026], [0.562, 5.771, 9.782], [2.614, 8.99, 9.037], [10.552, 6.896, 0.34], [11.316, 10.385, 4.869], [4.902, 7.076, 10.99], [5.191, 2.486, 9.713], [7.358, 10.306, 9.852], [8.403, 5.188, 8.263], [6.294, 3.649, 2.817], [2.61, 0.563, 5.382], [2.628, 10.063, 0.539], [4.028, 3.606, 0.203], [4.872, 10.255, 9.292], [2.92, 5.872, 0.192], [10.844, 1.005, 8.018], [9.915, 3.198, 7.022], [9.24, 0.125, 0.001], [9.903, 9.16, 0.377], [0.419, 1.954, 5.773], [0.256, 6.276, 5.196], [6.2, 1.03, 2.928]], "Si": [[5.906, 6.413, 4.714], [10.861, 7.333, 4.322], [5.303, 2.706, 11.376], [10.932, 6.907, 10.208], [1.197, 9.656, 4.249], [0.587, 4.15, 9.491], [1.115, 8.753, 8.531], [9.81, 4.455, 8.025], [2.584, 4.289, 0.317], [1.836, 1.924, 4.991], [1.928, 11.381, 11.357], [10.642, 10.859, 7.998], [0.637, 6.266, 6.751], [7.712, 11.422, 10.963], [10.321, 10.482, 10.98], [3.34, 10.444, 8.882], [11.296, 2.33, 7.22], [4.404, 3.67, 5.649], [3.148, 9.857, 2.043], [8.407, 6.314, 2.645], [6.236, 7.735, 7.562], [5.679, 0.199, 1.635], [2.397, 2.23, 2.165], [5.457, 6.642, 9.533], [6.335, 10.488, 8.562], [2.406, 3.939, 7.075], [6.692, 1.711, 8.829], [5.429, 2.376, 3.363], [5.294, 3.763, 8.58]]}}, "structure_relaxed_by_dft": {"cubic_cell_side_angstrom": 11.425, "positions_angstrom": {"B": [[9.646, 7.864, 0.789], [6.962, 4.044, 1.688], [8.295, 6.396, 8.937], [10.342, 9.657, 5.585], [4.115, 6.45, 0.496], [2.709, 10.816, 6.069], [4.279, 7.33, 2.721]], "N": [[7.009, 7.046, 8.945], [4.129, 3.767, 7.359], [6.46, 0.508, 7.776], [1.083, 3.282, 8.005], [2.671, 3.319, 5.456]], "O": [[2.198, 1.201, 0.907], [3.377, 8.273, 2.328], [0.666, 10.185, 7.937], [2.603, 0.11, 9.843], [10.786, 5.585, 7.441], [10.386, 3.847, 9.431], [1.449, 1.842, 3.401], [8.563, 7.536, 1.577], [9.827, 6.396, 3.421], [4.732, 7.354, 8.218], [4.801, 7.348, 3.972], [4.546, 10.606, 2.179], [0.862, 7.739, 7.291], [9.995, 8.361, 5.237], [7.357, 1.444, 10.263], [1.979, 3.744, 1.717], [5.068, 1.236, 0.53], [2.27, 9.633, 5.48], [0.241, 8.268, 9.788], [1.606, 3.659, 10.604], [0.351, 11.057, 11.214], [5.28, 2.474, 4.967], [7.194, 6.371, 3.741], [8.007, 4.94, 1.78], [9.992, 10.313, 9.369], [5.075, 5.013, 5.057], [9.797, 10.235, 6.704], [6.513, 9.278, 7.419], [3.273, 10.882, 7.303], [5.225, 5.04, 9.527], [6.396, 7.01, 6.112], [9.428, 6.899, 9.512], [6.74, 3.211, 8.097], [4.608, 6.375, 1.791], [6.586, 3.532, 0.454], [2.046, 5.501, 7.029], [0.602, 8.216, 3.633], [3.916, 2.294, 2.745], [6.888, 10.943, 0.839], [1.954, 10.362, 3.0], [0.556, 5.755, 9.766], [2.621, 8.985, 9.024], [10.532, 6.879, 0.358], [11.287, 10.356, 4.851], [4.887, 7.077, 10.981], [5.168, 2.48, 9.677], [7.365, 10.275, 9.8], [8.38, 5.206, 8.238], [6.279, 3.635, 2.808], [2.604, 0.556, 5.354], [2.632, 10.038, 0.516], [4.018, 3.601, 0.198], [4.879, 10.253, 9.279], [2.902, 5.866, 0.186], [10.791, 1.004, 8.014], [9.875, 3.196, 7.001], [9.221, 0.141, 11.419], [9.887, 9.15, 0.398], [0.403, 1.929, 5.762], [0.279, 6.243, 5.18], [6.201, 1.022, 2.912]], "Si": [[5.888, 6.387, 4.711], [10.845, 7.296, 4.309], [5.289, 2.695, 11.342], [10.908, 6.9, 10.197], [1.193, 9.63, 4.228], [0.574, 4.135, 9.472], [1.123, 8.742, 8.515], [9.776, 4.453, 8.005], [2.575, 4.283, 0.319], [1.815, 1.909, 4.973], [1.934, 11.365, 11.319], [10.609, 10.827, 7.982], [0.648, 6.254, 6.74], [7.697, 11.389, 10.921], [10.302, 10.46, 10.96], [3.349, 10.436, 8.858], [11.249, 2.316, 7.203], [4.389, 3.646, 5.635], [3.138, 9.825, 2.025], [8.385, 6.29, 2.639], [6.205, 7.719, 7.542], [5.671, 0.186, 1.627], [2.39, 2.227, 2.162], [5.437, 6.649, 9.523], [6.33, 10.472, 8.52], [2.396, 3.916, 7.064], [6.66, 1.714, 8.798], [5.424, 2.362, 3.361], [5.281, 3.777, 8.562]]}}, "notes_on_the_results": {"known_limit": "Over the 6 cells of amorphous Si₈₁B₁₉ oxynitride with 7% N, 5 of the 40 B atoms have only two neighbours. The learned potential's fast quench often leaves such atoms, so boron's coordination here, and the properties that depend on it, needn't be a real glass's."}, "run_times": ["melt and quench on the learned potential PET-MAD-S 1.6 (with VASP's single points, to correct its pressure), 6 runs (97 to 102 atoms): 5,660 to 6,515 s each on 4 vCPUs (AMD EPYC).", "r²SCAN+rVV10 relaxation in VASP, 6 runs (97 to 102 atoms): 215 to 400 s each on 16 vCPUs (AMD EPYC, Intel Xeon).", "r²SCAN response to a field in VASP, 4 runs (97 to 102 atoms): 1,132 to 2,613 s each on 16 vCPUs (AMD EPYC, Intel Xeon).", "r²SCAN response to a field in VASP (again, by damped steps, as the Born charges had missed their sum rule), 2 runs (97 to 102 atoms): 902 to 3,112 s each on 16 vCPUs (AMD EPYC, Intel Xeon).", "r²SCAN+rVV10 force constants in VASP, 4 runs (97 to 102 atoms): 406 to 681 s each on 16 vCPUs (AMD EPYC, Intel Xeon).", "r²SCAN+rVV10 elastic constants in VASP, 6 runs (97 to 102 atoms): 675 to 1,366 s each on 16 vCPUs (AMD EPYC, Intel Xeon).", "HSE06 levels in VASP, 4 runs (97 to 102 atoms): 130 to 234 s each on 16 vCPUs (AMD EPYC, Intel Xeon).", "r²SCAN optical spectrum in VASP, 4 runs (97 to 102 atoms): 518 to 785 s each on 16 vCPUs (AMD EPYC, Intel Xeon)."]}